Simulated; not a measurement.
{"formula": "V6GaAl5", "space_group": "Immm", "property": "magnetic ground state among collinear orders", "method": {"name": "r²SCAN", "program": "dft", "known_error": "On metals of V to Ni other than oxides and halides in our tests, it told rightly whether a magnet has a net moment or is an antiferromagnet in 82 of 96, made strong magnets' net moments 14% too large on average, and gave moments to 13 of 22 that have no magnetic order. Its competing phases and elements may have used any of our builds. Put on one zero, their energies agreed within 0.13 meV per atom in nine of ten, but about one magnetic run in fifty ended in another state."}, "notes": ["The moments are spins alone, and a site's is that within a sphere whose radius is about 0.4 of its atom's shortest bond.", "A label such as V1 counts that element's sites, in the structure's order.", "Plain r²SCAN's moments in the antiferromagnetic metals that we tested were about right where the measured ones are large, but 1 to 2 μB too high where those are about 2 μB or less. Plain r²SCAN also gives moments, small or large, to many metals that have no magnetic order.", "r²SCAN's large moments on V made several metals' volumes over 5% too large in our tests."], "caution": "Some of these results are doubtful; see the notes after them.", "structure": {"cell": {"a": 4.097, "b": 8.102, "c": 10.456}, "sites": [["V", "4g", 0, 0.2492, 0], ["V", "8l", 0, 0.2507, 0.333], ["Ga", "2b", 0, 0.5, 0.5], ["Al", "2c", 0.5, 0.5, 0], ["Al", "4i", 0, 0, 0.168], ["Al", "4j", 0.5, 0, 0.335]], "relaxed_in": "r²SCAN", "starting_structure": "a calculated one from the Alexandria database"}, "values": {"magnetic_order": "antiferromagnetic", "kind_of_order_is_decided_in_this_method": true, "net_moment_μB_per_formula_unit": 0.0, "site_moments_μB": {"V1": [1.54, -1.54], "V2": [1.54, -1.54]}, "list_of_orders": [{"order": "the ground state's order (spins opposed in all of the V2–V2 pairs at 2.69 Å and all of the V1–V1 pairs at 4.04 Å)", "energy_meV_per_magnetic_atom": -91}, {"order": "spins opposed in all of the V2–V2 pairs at 2.69 Å and none of the V1–V1 pairs at 4.04 Å", "energy_meV_per_magnetic_atom": -38}, {"order": "no moments", "energy_meV_per_magnetic_atom": 0}]}, "ground_state": {"method": "r²SCAN", "program": "dft", "energy_above_hull_meV_per_atom": 35}, "notes_on_the_results": {"notes": ["By their coarse meshes of k-points, the list's energies can be several meV off.", "Spins are opposed in all of the V2–V2 pairs at 2.69 Å and in all of the V1–V2 pairs at 2.69 Å. The spins form alternating (110) layers, 1.8 Å apart.", "This is the lowest state found from 42 collinear starts. The list's distances and energies, per V, are from rougher runs with fewer k-points, on one structure close to the final one. With the two compared states relaxed and with the full k-points, this state lies 57 meV per V below the state without moments."]}}